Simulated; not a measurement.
{"formula": "VCl2", "space_group": "P-3m1", "property": "orbital make-up of the electronic states", "method": {"name": "r²SCAN+U+rVV10 (U = 1 eV on V), with Löwdin's projections of the states", "program": "our DFT code", "known_error": "In our tests on eleven compounds of Cr to Ni, VASP's U, which acts on other orbitals than our DFT code's, gave the d states 1 to 9 points more of the valence edge, in one made the lowest empty state another band's, and moved the d states' centre up by up to 0.4 eV and the anion's p down by up to 0.6 in the five where those were compared, while another choice of orbitals often changes a share by 10 to 60% of itself."}, "notes": ["Our DFT code projects the states on free atoms' orbitals, made orthogonal by Löwdin's method, and our own script averages over energy, so counts and shares are approximate.", "A shell's centre is the mean energy of the middle 80% of its filled states, over all its element's atoms, and its marks are the means around their 10% and 90% points. Its count includes its share of the bonds, so a formally empty shell has one too.", "Energies are from the valence-band top, and states are counted down to −17 eV. A shell may have gaps between its marks, so its centre is a mean and needn't be a level. Weight in a distant band can pull a mark far out, and the centre too.", "The U lowers the filled states of the shell that it acts on and raises the empty ones, so these figures depend on its size.", "The shares of the highest filled and the lowest empty state are means over any states that are degenerate with them. Those within 0.3 eV can differ, since a flatter band nearby can outweigh that state.", "The rest of the states lies in shells that aren't named, such as most elements' outer s, or in no orbital, as between the atoms. Most metals' empty p shells aren't projected on, so their neighbours' counts and shares take in part of that weight.", "The remaining notes are on the crystal's structure and ground state.", "In our tests on five chlorides and bromides, the gap in r²SCAN with a U was up to 1.5 eV too narrow.", "r²SCAN+U+rVV10 can choose the wrong magnetic order, or give one to a crystal that really has none."], "caution": "The crystal's structure or ground state is in some doubt; see the notes after the results.", "values": {"filled_shells": {"V 3d": {"electrons_per_atom": 3.7, "centre_eV": -1.02, "lower_mark_eV": -4.6, "upper_mark_eV": -0.1}, "Cl 3p": {"electrons_per_atom": 5.5, "centre_eV": -4.04, "lower_mark_eV": -5.3, "upper_mark_eV": -2.9}}, "shares_within_0.3_eV_of_the_valence_band_top_percent": {"V 3d": 89, "Cl 3p": 10, "the rest": 1}, "shares_within_0.3_eV_of_the_conduction_band_bottom_percent": {"V 3d": 82, "Cl 3p": 13, "the rest": 5}, "shares_of_the_highest_filled_state_percent": {"V 3d": 86, "Cl 3p": 13, "the rest": 1}, "shares_of_the_lowest_empty_state_percent": {"V 3d": 83, "Cl 3p": 11, "the rest": 7}}, "structure": {"cell": {"a": 3.585, "c": 5.802}, "sites": [["V", "1a", 0, 0, 0], ["Cl", "2d", "1/3", "2/3", 0.2395]], "relaxed_in": "r²SCAN+U+rVV10 (U = 1 eV on V)", "starting_structure": "a calculated one from the Materials Project"}, "ground_state": {"method": "r²SCAN+U+rVV10", "program": "our DFT code", "energy_above_hull_meV_per_atom": 0, "magnetic_order": "antiferromagnetic"}, "notes_on_the_results": {"notes": ["The remaining notes are on the crystal's structure and ground state.", "A non-collinear magnetic order, of which none was calculated, is likely to be lower.", "In its magnetic order, a distortion strains the crystal by up to 0.7% and shifts atoms by up to 0.03 Å, which is averaged out in the structure that is given."]}, "run_times": {"this_property": ["Our DFT code, r²SCAN+U+rVV10 single point with density of states (12 atoms, 4×4×4 k-mesh, 9×9×9 k-mesh for the density of states, spin-polarised): 31 s on 16 vCPUs (AMD EPYC)."]}}